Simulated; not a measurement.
{"formula": "Ta8W", "space_group": "I4/mmm", "property": "phonon-limited electrical resistivity", "method": {"name": "Harmonic phonons and their coupling to the electrons by linear response in PBEsol, with spin–orbit coupling, and then the Boltzmann equation, whose result our own script scales to the converged plasma energy", "program": "dft", "known_error": "In our tests on 16 heavy metals it gave 0.6 to 1.3 times the measured resistivities, and typically 0.85 times."}, "notes": ["Its metals are perfectly ordered here, and a real alloy of them may not be. The resistivity is the ordered model's. Scattering by disorder is left out, and can far outweigh the phonons', so the disordered alloy's may be many times higher.", "The mesh of phonons stands for a supercell 17 Å wide. The electrons' smearing of 0.4 eV, with which the phonons were calculated, can hide a weak charge-density wave. For the sums over the Fermi surface, the phonons and their coupling were interpolated onto a much denser mesh.", "The resistivity that is given without an axis is the inverse of the conductivity's mean over directions, the mean free path is a mean too, and the plasma energy a root mean square.", "The mean free path isn't scaled to the converged plasma energy, and its convergence with the mesh for the Fermi surface wasn't checked. With an eighth of the points on the mesh for the Fermi surface, the resistivity comes out within 1%, and the wire's differs by under 1%. The full mesh's density of states is within 3% of the converged one. The phonons' own mesh wasn't refined.", "In our tests on 19 superconductors, which were without spin–orbit coupling, λ in PBEsol missed the value inferred from experiment by a factor of 1.4 on average.", "It's in PBEsol since we don't run r²SCAN's linear response with spin–orbit coupling."], "caution": "Some of these results are doubtful; see the notes after them.", "values": {"resistivity_300K_microohm_cm": 16, "resistivity_by_axis_300K_microohm_cm": {"a": 20, "c": 12}, "resistivity_rise_300K_percent_per_K": 0.35, "resistivity_77K_microohm_cm": 2.9, "resistivity_of_8nm_wire_along_best_of_three_axes_300K_microohm_cm": 17, "current_weighted_mean_free_path_300K_nm": 4.0, "drude_lifetime_300K_fs": 6.3, "electronic_thermal_conductivity_by_wiedemann_franz_300K_W_per_m_K": 45, "plasma_energy_eV": 7.0, "plasma_energy_by_axis_eV": {"a": 6.3, "c": 8.1}, "root_mean_square_fermi_speed_1e6_m_per_s": 0.54, "states_of_both_spins_at_fermi_level_per_eV_per_atom": 1.1, "electron_phonon_coupling_lambda": 0.72, "transport_electron_phonon_coupling": 0.66, "phonon_energy_below_which_half_of_the_transport_coupling_lies_meV": 14, "phonon_energy_below_which_half_of_the_resistivity_at_77K_lies_meV": 13}, "structure": {"cell": {"a": 9.883, "c": 3.275}, "sites": [["Ta", "8h", 0.3371, 0.3371, 0], ["Ta", "8i", 0.3345, 0, 0], ["W", "2a", 0, 0, 0]], "relaxed_in": "r²SCAN", "starting_structure": "a calculated one from the Alexandria database"}, "ground_state": {"method": "r²SCAN", "program": "dft", "energy_above_hull_meV_per_atom": 12, "magnetic_order": "none"}, "notes_on_the_results": {"notes": ["The values aren't for the structure given, but for the one to which it relaxes again in PBEsol without spin–orbit coupling, where its volume is 2.1% smaller.", "In μΩ cm, the resistivity is 1207 times the transport coupling, λ_tr, over the square of the plasma energy in eV, times 0.97 for how fully 300 K excites the phonons, and times 1.00 for the rest: the current favours the states that scatter least, and the bands change within kT of the Fermi level. The rise with temperature and the value at 77 K are by Ziman's formula, which at 77 K lay 10 to 80% above the full Boltzmann equation in our tests.", "The wire is a square one along c, the best of three directions at right angles, whose walls scatter every electron diffusely. Wires in other directions may differ: in our two tests on cubic metals, they gave up to 7% more in NiAl, and about twice as much in ReO₃."]}, "run_times": {"this_property": ["PBEsol single point, 2 runs (9 atoms): 7 s (81 k-points) and 22 s (648 k-points) on 4 vCPUs (Intel Xeon).", "PBEsol relaxation (9 atoms, 375 k-points, 6 steps): 22 s on 4 vCPUs (Intel Xeon).", "PBEsol+SOC DFPT electron–phonon coupling with its ground state, Boltzmann resistivity and Eliashberg equations (9 atoms, 192 k-points, 24-point q-mesh, 3,000-point fine k- and q-mesh): 48 min on 60 vCPUs (Intel Xeon).", "Together these used 48 vCPU-hours."]}}